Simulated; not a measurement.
{"formula": "Ta3W2Cr", "space_group": "Cmmm", "property": "plasma frequency and Fermi velocity", "method": {"name": "r²SCAN", "program": "The DFT code and BoltzTraP2 26.3.1", "known_error": "In our tests on 28 metals, its plasma frequencies missed the measured ones by 13% in the median and were mostly too high, most of all in the magnets Fe and FeSn, at 1.7 and 2.6 times the measured."}, "notes": ["BoltzTraP2 interpolated the bands from 5040 irreducible k-points. The sums over the Fermi surface are at 300 K, without spin–orbit coupling. The plasma frequency is Drude's, unscreened. All electrons are taken to have one mean free path λ, which isn't calculated. Correlations that make electrons heavier are left out.", "These are the figures of the magnetic order that is given, and can change much with that order.", "The remaining notes are on the crystal's structure and ground state.", "r²SCAN puts the magnetic metals Cr, Fe and Co too low in energy beside many of their compounds, so one that has been made can seem unstable, most of all where that element is among its competing phases.", "r²SCAN can give a metal moments that are too large, or that the real one lacks, and can choose the wrong order."], "values": {"plasma_frequency_eV": 4.06, "rms_fermi_velocity_1e5_m_per_s": 3.68, "resistivity_times_mean_free_path_1e-16_ohm_m2": 12.7, "lowest_plasma_frequency_eV": 3.64, "highest_plasma_frequency_eV": 4.73, "resistivity_times_mean_free_path_along_best_axis_1e-16_ohm_m2": 9.31, "resistivity_times_mean_free_path_along_worst_axis_1e-16_ohm_m2": 15.5}, "structure": {"cell": {"a": 4.516, "b": 13.576, "c": 6.377}, "sites": [["Ta", "4k", 0, 0, 0.2523], ["Ta", "8n", 0, 0.332, 0.2539], ["W", "2b", 0.5, 0, 0], ["W", "2c", 0.5, 0, 0.5], ["W", "4i", 0, 0.1669, 0], ["Cr", "4j", 0, 0.1699, 0.5]], "relaxed_in": "r²SCAN", "starting_structure": "a calculated one from the Alexandria database"}, "ground_state": {"method": "r²SCAN", "program": "dft", "energy_above_hull_meV_per_atom": 62, "magnetic_order": "antiferromagnetic"}, "notes_on_the_results": {"notes": ["The plasma frequency is 4.73 eV along a, 3.71 along c and 3.64 along b, with a root mean square of 4.06. On their own k-mesh, these sums have 0.76 states per eV and atom at the Fermi level.", "The resistivity times λ is 9.31 × 10⁻¹⁶ Ω m² along a, 15.4 along b and 15.5 along c, with a harmonic mean of 12.7."]}, "run_times": {"this_property": ["r²SCAN single point with band energies, 32 runs (24 atoms, 288 k-points, spin-polarised): from 84 s (bands at 102 k-points) to 5.7 min (bands at 315 k-points) on 16 vCPUs, summing to 86 min.", "BoltzTraP2, band interpolation and Boltzmann transport, 5 runs (24 atoms): from 4 s (28 bands, 44 irreducible k-points) to 29 s (30 bands, 1,701 irreducible k-points) on 4 vCPUs (AMD EPYC), summing to 58 s.", "BoltzTraP2, band interpolation and Boltzmann transport (24 atoms, 30 bands, 5,040 irreducible k-points): 2.7 min on 32 vCPUs (AMD EPYC).", "Together these used 25 vCPU-hours."]}}